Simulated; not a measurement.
{"formula": "FeCo3", "space_group": "Immm", "property": "relaxed structure and formation energy", "method": {"name": "r²SCAN", "program": "dft", "known_error": "On magnetic metals in our tests, it missed measured formation enthalpies by 0.08 eV per atom and volumes by 2% on average. Its competing phases and elements may have used any of our builds. Put on one zero, their energies agreed within 0.13 meV per atom in nine of ten, but about one magnetic run in fifty ended in another state."}, "notes": ["A learned potential took the relaxation's first steps, and DFT finished it. No distortion of lower symmetry was looked for, except any that an order of spins or orbitals brings, so the crystal may be unstable against one.", "The hull is built from a list of measured and predicted phases of these elements, in the same method. Most of those were relaxed by a learned potential and then loosely by DFT, which in a few left the potential's cell as it was.", "In our tests the cohesive energies of 22 transition metals missed by 0.4 eV per atom on average, and a compound carries its elements' errors in proportion.", "The states at the Fermi level are averaged over about 0.1 eV.", "A label such as Co1 counts that element's sites, in the structure's order.", "The formation energy is relative to ferromagnetic bcc Fe and ferromagnetic fcc Co (lower in r²SCAN than its usual form).", "r²SCAN puts the magnetic metals Cr, Fe and Co too low in energy beside many of their compounds, so one that has been made can seem unstable, most of all where that element is among its competing phases. In our tests, the formation energies of CoSb, Co₂P, Zr₂Co, HfCo₂, FeGe, FeSi and Cr₃Si lay about 0.1 to 0.2 eV per atom above measured ones, but those of Pt's alloys with Cr or Fe (CrPt₃, FePt, FePt₃ and Fe₃Pt) lay about as far below.", "r²SCAN can give a metal moments that are too large, or that the real one lacks, and can choose the wrong order."], "values": {"formation_energy_eV_per_atom": -0.101, "energy_above_hull_meV_per_atom": 9, "cohesive_energy_eV_per_atom": 4.81, "band_gap_eV": 0.0, "states_at_fermi_level_per_eV_per_atom": 0.71, "unenhanced_sommerfeld_coefficient_mJ_per_K2_per_mol_of_atoms": 1.68, "density_g_per_cm3": 8.64, "volume_Å3_per_atom": 11.18, "magnetic_order": "ferromagnetic", "kind_of_order_is_decided_in_this_method": true, "net_moment_μB_per_formula_unit": 8.6, "dimensions_of_bonding": 3, "is_polar": false, "nearest_neighbours_Å": {"Fe–Co": 2.42, "Co–Co": 2.43}, "neighbours": {"Fe": "12 Co (8 at 2.42 to 2.45 and 4 at 2.82 to 2.83 Å) and 2 Fe at 2.82 Å", "Co1": "10 Co (4 at 2.44, 4 at 2.81 and 2 at 2.82 Å) and 4 Fe at 2.45 Å", "Co2": "10 Co (4 at 2.43, 4 at 2.44 and 2 at 2.82 Å) and 4 Fe at 2.83 Å", "Co3": "10 Co (4 at 2.43 to 2.46 and 6 at 2.81 to 2.82 Å) and 4 Fe at 2.44 Å", "Co4": "4 Fe (2 at 2.42 and 2 at 2.82 Å) and 10 Co (4 at 2.44, 2 at 2.46 and 4 at 2.82 Å)"}, "lowest_mixture_of_other_formulas": [{"formula": "Fe3Co4", "space_group": "I4/mmm", "share_of_atoms": 0.583, "formation_energy_eV_per_atom": -0.189, "structure_is_from": "Alexandria"}, {"formula": "Co", "share_of_atoms": 0.417}], "energy_above_that_mixture_meV_per_atom": 9}, "structure": {"cell": {"a": 2.818, "b": 3.986, "c": 15.923}, "sites": [["Fe", "4i", 0, 0, 0.1258], ["Co", "2b", 0, 0.5, 0.5], ["Co", "2d", 0.5, 0, 0.5], ["Co", "4i", 0, 0, 0.376], ["Co", "4j", 0.5, 0, 0.2492]], "relaxed_in": "r²SCAN", "before_relaxation": {"source": "a calculated one from the Alexandria database", "space_group": "Immm", "cell": {"a": 2.831, "b": 3.987, "c": 15.982}, "sites": [["Fe", "4i", 0, 0, 0.1243], ["Co", "2b", 0, 0.5, 0.5], ["Co", "2d", 0.5, 0, 0.5], ["Co", "4i", 0, 0, 0.3742], ["Co", "4j", 0.5, 0, 0.2465]]}}, "notes_on_the_results": {"notes": ["Another structure of this formula, one from the Materials Project in space group Pm-3m, lies 87 meV per atom above the crystal."]}, "run_times": {"relaxation_and_ground_state": ["The learned potential PET-OMat, first guess at the structure, which DFT may not use (8 atoms): 8 s on 4 vCPUs (AMD EPYC).", "r²SCAN single point, 19 runs (8 atoms): from 7 s (512 k-points, light settings) to 35 s (512 k-points, spin-polarised, light settings) on 4 vCPUs (AMD EPYC), summing to 4.9 min.", "r²SCAN single point, 28 runs (spin-polarised): from 9 s (16 atoms, 256 k-points, light settings) to 26 s (16 atoms, 520 k-points) on 16 vCPUs, summing to 8.7 min.", "r²SCAN relaxation, 6 runs (spin-polarised): from 9 s (8 atoms, 480 k-points, 2 steps) to 55 s (16 atoms, 240 k-points, 7 steps) on 16 vCPUs (AMD EPYC), summing to 2.5 min.", "r²SCAN single point with band energies (8 atoms, 1,200 k-points, bands at 420 k-points, spin-polarised): 25 s on 16 vCPUs (AMD EPYC).", "Together these used 3.4 vCPU-hours."]}}